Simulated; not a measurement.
{"formula": "CaSiO3", "space_group": "C2/c", "property": "point defect", "of": {"defect": "interstitial H"}, "method": {"name": "HSE06 supercell at one k-point, with the atoms held where r²SCAN left them after a search in PBEsol, and corrected for its size", "program": "VASP 6.6.1, with our DFT code for the band gap and the permittivities, and pydefect 0.10.1 for the correction", "known_error": "Hydrogen's levels were 0.09 eV from measured ones on average in eight semiconductors, though in wide gaps it came out deep where a shallow state is also seen."}, "notes": ["Charges from +1 to −1 were calculated, in a supercell of 180 atoms whose images lie 11.8 Å apart. There, at one mean-value k-point, away from Γ, VASP relaxed eleven defect structures with PBEsol, and then, with r²SCAN, the best at each charge that the defect held. A relaxation stops, often at its first step in the second functional, once it is predicted to gain under 4 meV more in the first or 8 meV in the second, and that gain is counted. One that runs out of steps may have up to 50 meV left. The size correction (after Kumagai and Oba) uses a static permittivity of 7.6 to 10.1 by axis.", "Only its likeliest places were calculated, so a lower one may have been missed. Only the nearest neighbours are listed, so longer bonds may be left out.", "The remaining notes are on the crystal's structure and ground state.", "A real form can lie above another if it is made at high pressure or temperature. DFT can also misrank two forms, as r²SCAN puts rutile above anatase, and hcp Co above bcc.", "The gap in r²SCAN is typically 20 to 30% too narrow, by our tests."], "caution": "Some of these results are doubtful; see the notes after them.", "structure": {"cell": {"a": 6.826, "b": 11.846, "c": 19.59, "beta": 90.65}, "sites": [["Ca", "4a", 0, 0, 0], ["Ca", "4e", 0, 0.0045, 0.25], ["Ca", "4e", 0, 0.3288, 0.25], ["Ca", "4e", 0, 0.6578, 0.25], ["Ca", "8f", 0.0111, 0.3355, 0.5004], ["Si", "8f", 0.0933, 0.1703, 0.6279], ["Si", "8f", 0.2016, 0.2027, 0.1222], ["Si", "8f", 0.2066, 0.4615, 0.1249], ["O", "8f", 0.0517, 0.0574, 0.8739], ["O", "8f", 0.0561, 0.2815, 0.8748], ["O", "8f", 0.1096, 0.3327, 0.1237], ["O", "8f", 0.1452, 0.1491, 0.1936], ["O", "8f", 0.1523, 0.1546, 0.0479], ["O", "8f", 0.1547, 0.4876, 0.6974], ["O", "8f", 0.1581, 0.4849, 0.5524], ["O", "8f", 0.1911, 0.1721, 0.7022], ["O", "8f", 0.2009, 0.1703, 0.5565]], "relaxed_in": "r²SCAN", "starting_structure": "a measured one from the Crystallography Open Database"}, "values": {"host_band_gap_eV": 6.54, "stable_charges": [1, -1], "transition_levels": [{"charges": "+1/-1", "above_valence_band_eV": 4.35, "below_conduction_band_eV": 2.19}]}, "ground_state": {"method": "r²SCAN", "program": "our DFT code", "energy_above_hull_meV_per_atom": 17, "magnetic_order": "none"}, "notes_on_the_results": {"notes": ["VASP then ran HSE06 on three of the defect's structures and on the perfect cell, with the atoms held. Those are the states that were stable in r²SCAN or might become so, and the hybrid hasn't tested any other charge. The valence-band top is the perfect cell's highest level, moved by r²SCAN's step from its k-point to the true top, and the gap of 6.5 eV is HSE06's by our DFT code.", "As the Fermi level rises through the gap, the defect's charge goes from +1 to −1. (+1/−1) lies 4.35 eV above the valence-band top and 2.19 eV below the conduction-band bottom. It takes more than one electron at once (negative U), and there the charge 0 lies 1.11 eV higher.", "Counting from the valence-band top, the study from r²SCAN's energies, in the same gap, has (+1/−1) at 4.22 eV.", "At a charge of +1, it has 1 O at 1.03 Å. At a charge of −1, it has 1 Si at 1.57 Å.", "HSE06 often makes so wide a gap too narrow, by a few tenths of an eV or, in the widest, by over 2 eV, so levels may lie further from one edge or both than is given, and one just inside the true gap may be missed.", "The remaining notes are on the crystal's structure and ground state.", "The crystal lies 17 meV per atom above another structure of this formula, a measured one (COD 9005777) in space group P-1."]}, "run_times": {"this_property": ["Our DFT code, r²SCAN single point (60 atoms, 12 k-points): 9 s on 16 vCPUs (AMD EPYC).", "Our DFT code, HSE06 single point (60 atoms, 9 k-points): 1.7 min on 32 vCPUs (AMD EPYC).", "Our DFT code, r²SCAN single point with band energies (60 atoms, 30 k-points, bands at 4 k-points): 29 s on 16 vCPUs (AMD EPYC).", "Our DFT code, r²SCAN DFPT Γ-point phonons, permittivity and Born charges with their ground state (60 atoms, 12 k-points, further k-points of its own for the field's response): 4.5 min on 16 vCPUs (AMD EPYC).", "pydefect, finite-size charge corrections, 13 runs: 2 to 4 s each on 4 vCPUs (AMD EPYC), summing to 39 s.", "Its runs, timed or not, include those on the perfect crystal, and the semilocal search for the defect's structures."]}}